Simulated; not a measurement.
{"formula": "La2Au4SnBi", "space_group": "P-3m1", "property": "optical response and colour of a metal", "method": {"name": "r²SCAN", "program": "dft", "known_error": "In our tests on 21 metals, its reflectance near 633 nm missed the measured one by 4 percentage points in the median, but by 19 to 28 in copper, TiN and AuAl₂, and in an earlier test by 38 in VN."}, "notes": ["The spectrum is that of independent particles, without local fields or spin–orbit coupling. The free electrons' damping isn't calculated, but taken as 0.1 eV. The transitions between bands are smeared by 0.1 eV, and their lifetimes, which would smooth peaks and dips, are left out.", "A reflectance is a flat surface's at normal incidence, and the colour is that of its mirror reflection in daylight. They and ε are means over polarisations. The film is free-standing and has that mean ε, and the sunlight is AM1.5G. The sphere is far smaller than the wavelength, and a value for a range is a mean over photon energy. The dip is the lowest clear local minimum from 390 to 750 nm, and its place is only rough.", "r²SCAN puts the filled d bands of Au too high, so any transitions from them begin too low, in a true metal by some tenths of an eV. r²SCAN misplaces the f levels of La, so the transitions from or to them are unreliable.", "The lowest plasmon is taken as the first energy at which ε₁ rises through zero with an ε₂ under 2, or under 5 if that zero is sharp. The strongest peak of energy loss can lie far higher. Over 8 eV ε₁ often grazes zero, so the plasmon can be many eV wide, and another zero could have counted. Its energy hasn't been tested against measurement."], "values": {"unscreened_plasma_energy_of_free_electrons_eV": 3.47, "least_unscreened_plasma_energy_over_polarisations_eV": 2.86, "polarisation_of_plasmon_and_onset": "across c", "lowest_plasmon_eV": 12.14, "interband_onset_eV": null, "reflectance_percent": {"450 nm": 50, "550 nm": 46, "633 nm": 57, "650 nm": 58}, "permittivity_at_633_nm": {"ε1": -4.4, "ε2": 18}, "dip_in_reflectance": {"wavelength_nm": 530, "reflectance_percent": 45}, "interband_ε2": {"0.5 eV": 73, "0.75 eV": 55, "1 eV": 32, "1.25 eV": 22, "1.5 eV": 20, "2 eV": 17, "3 eV": 14, "5 eV": 6.8}, "plasmonic_quality_−ε1/ε2_at_633_nm": 0.24, "colour_CIELAB": {"L*": 75, "a*": 7, "b*": 0, "C*": 7}, "sunlight_absorbed_by_an_opaque_piece_percent": 43, "daylight_through_a_10_nm_film_percent": 30, "width_of_hyperbolic_range_eV": 0.0, "absorption_of_a_small_sphere_in_water_um2_per_um3": {"400 to 700 nm": 16, "700 to 1350 nm": 6.0}, "mean_interband_ε2_from_800_to_2500_nm": 38}, "structure": {"cell": {"a": 4.846, "c": 9.748}, "sites": [["La", "2d", "1/3", "2/3", 0.2497], ["Au", "2d", "1/3", "2/3", 0.614], ["Au", "2d", "1/3", "2/3", 0.9085], ["Sn", "1a", 0, 0, 0], ["Bi", "1b", 0, 0, 0.5]], "relaxed_in": "r²SCAN", "starting_structure": "a calculated one from the Open Quantum Materials Database"}, "ground_state": {"method": "r²SCAN", "program": "dft", "energy_above_hull_meV_per_atom": 14, "magnetic_order": "none"}, "notes_on_the_results": {"notes": ["The free electrons' plasma energy is 3.47 eV (3.7 across c and 2.9 along c). The plasmon is given for light polarised across c, where the crystal conducts best. That polarisation's ε₁ first rises through zero at 2.30 eV, but with an ε₂ of 15 that is too damped to count as a plasmon. The lowest zero that is sharp, or has little loss, is the plasmon at 12.14 eV.", "For light polarised across c, the ε₂ of the transitions between bands is already over 1 at 0.3 eV, the lowest energy that is looked at, so no onset is given. A clear window, in which it stays under 1 just above the plasmon, is looked for only where the plasmon lies under 5 eV.", "At 633 nm, depending on the polarisation, it reflects 60% across c and 51% along c, a contrast of 9 points.", "The absorption of a small sphere of it in water has no strong, clear peak between 0.5 and 5 eV, but rises to 66 μm² per μm³ by 5 eV. The sphere's plasmon needs ε₁ near −3.5 and a small ε₂.", "From 5.33 eV to 6.41 eV, ε₁ is negative for one polarisation and positive for another, and that is the widest of several such stretches. But to count as hyperbolic it has to be larger in size than ε₂ in both, and no such range is 0.05 eV wide. Within that stretch it comes nearest at 5.96 eV, where ε is −3.0 + 6.6i across c and 0.97 + 5.5i along c."]}, "run_times": {"this_property": ["r²SCAN single point with independent-particle optics (8 atoms, 405 k-points, 144 bands, k·p interpolation between the k-points): 1.7 min on 4 vCPUs (AMD EPYC)."]}}